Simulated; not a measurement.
{"formula": "Mn4ZnInC2", "space_group": "P-6m2", "property": "magnetic moments under pressure", "method": {"name": "r²SCAN, from cells of slightly less and more volume with the shape and atoms relaxed, at 0 K", "program": "dft", "known_error": "In our tests of r²SCAN on three strongly magnetic metals, the net moment's fall with pressure was within 12% of the measured one in two of them, but three times too small in YFe₂, and in 29 crystals whose d ln m/d ln V was 1 or more, another meta-GGA found no magnetic order in half, and typically differed by a factor of two in the rest."}, "notes": ["r²SCAN can give V, Cr or Mn moments that are too large, or that the real metal lacks, and may then make it far too soft. In one test, on ten metals in which a third or more of the atoms were of those elements and had at least 1 μB, three bulk moduli were 24 to 43% below the measured ones, and the rest within 18%.", "The remaining notes are on the crystal's structure and ground state.", "r²SCAN can give a metal moments that are too large, or that the real one lacks, and can choose the wrong order."], "structure": {"cell": {"a": 2.95, "c": 12.952}, "sites": [["Mn", "2g", 0, 0, 0.3223], ["Mn", "2h", "1/3", "2/3", 0.1618], ["Zn", "1a", 0, 0, 0], ["In", "1d", "1/3", "2/3", 0.5], ["C", "2i", "2/3", "1/3", 0.2417]], "relaxed_in": "r²SCAN", "starting_structure": "a calculated one from the Open Quantum Materials Database"}, "values": {"log_moment_slope_with_log_volume": 0.68, "hydrostatic_bulk_modulus_GPa": 139}, "ground_state": {"method": "r²SCAN", "program": "dft", "energy_above_hull_meV_per_atom": 39, "magnetic_order": "antiferromagnetic"}, "notes_on_the_results": {"notes": ["With 2% less and more volume (steps of 0.02 in ln V), and the shape and atoms relaxed, in the same magnetic order, the pressure changes by +2.93 and −2.63 GPa, which is a bulk modulus of 139 GPa. Each 1% of volume changes a by 0.31% and c by 0.37%.", "The integral of the spin density's size, which is 1.57 μB per atom, changes by −1.35% when squeezed and by +1.37% when stretched, so d ln m/d ln V is 0.68."]}, "run_times": {"this_property": ["r²SCAN relaxation in a fixed cell, 5 runs (8 atoms, 1,156 k-points, spin-polarised): from 26 s (2 steps) to 61 s (4 steps) on 16 vCPUs (Intel Xeon), summing to 3.3 min."]}}